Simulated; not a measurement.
{"formula": "BaMo3Te3", "space_group": "P6_3/m", "property": "vacancy", "of": {"defect": "Te vacancy", "charge": 0}, "method": {"name": "r²SCAN+rVV10 supercell, relaxed in a fixed cell", "program": "dft", "known_error": "In 25 pure metals the vacancy's energy was 0.3 eV from the measured one on average and up to 1.1 eV off; no alloy or metallic compound was checked, and of magnetic compounds only two oxides, whose O vacancies were 0.3 and 0.9 eV too high."}, "notes": ["It is in a supercell of 56 atoms that repeats every 9.6 Å.", "In the compound the chemical potential of Te is at most its element's, and wherever it is lower, the vacancy costs less by as much.", "The values leave out spin–orbit coupling."], "values": {"formation_energy_with_its_atom_put_in_its_element_eV": 3.1, "the_same_with_no_atom_moved_eV": 3.28, "element_as": "trigonal Te (space group P3_121)", "change_of_net_moment_muB": 0.0}, "structure": {"cell": {"a": 9.567, "c": 4.581}, "sites": [["Ba", "2c", "1/3", "2/3", 0.25], ["Mo", "6h", 0.032, 0.1728, 0.25], ["Te", "6h", 0.374, 0.3077, 0.25]], "relaxed_in": "r²SCAN+rVV10", "starting_structure": "a calculated one from the Open Quantum Materials Database"}, "ground_state": {"method": "r²SCAN+rVV10", "program": "dft", "energy_above_hull_meV_per_atom": 52, "magnetic_order": "none"}, "notes_on_the_results": {"notes": ["Relaxing moves the nearest atoms: 4 Mo by 0.02 Å inwards.", "A learned potential (PET-OMat) gave DFT its first guess, and found no other low minimum by pushing the atoms around this vacancy."]}, "run_times": {"this_property": ["The learned potential PET-OMat, relaxations of a supercell with a vacancy (55 atoms, 1 defect position): 34 s on 16 vCPUs (AMD EPYC).", "r²SCAN+rVV10 relaxation in a fixed cell, 2 runs (18 k-points, 5 steps): 2.6 min (55 atoms) and 2.6 min (56 atoms) on 16 vCPUs (Intel Xeon).", "r²SCAN+rVV10 single point, 5 runs: from 21 s (14 atoms, 576 k-points) to 8.1 min (55 atoms, 144 k-points) on 16 vCPUs (Intel Xeon), summing to 18 min.", "r²SCAN+rVV10 single point (14 atoms, 72 k-points): 7 s on 4 vCPUs (AMD EPYC).", "Together these used 6.4 vCPU-hours.", "Its runs, timed or not, include those on the perfect crystal, but not any shared ones behind its element's energy."]}}